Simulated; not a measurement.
{"formula": "KNbH2Cl8", "space_group": "P-1", "property": "relaxed structure and formation energy", "method": {"name": "r²SCAN+rVV10", "program": "dft", "known_error": "On layered crystals in our tests, it missed measured formation enthalpies by 0.08 eV per atom and volumes by 1.9% on average. Its competing phases and elements may have used any of our builds. Put on one zero, their energies agreed within 0.13 meV per atom in nine of ten, but about one magnetic run in fifty ended in another state."}, "notes": ["The hull is built from a list of measured and predicted phases of these elements, in the same method. Most of those were relaxed by a learned potential and then loosely by DFT, which in a few left the potential's cell as it was.", "In our tests the cohesive energies of 22 transition metals missed by 0.4 eV per atom on average, and a compound carries its elements' errors in proportion.", "A label such as Cl1 counts that element's sites, in the structure's order.", "The formation energy is relative to bcc K, bcc Nb, H₂ molecules and Cl₂ molecules.", "Our list of phases has no other structure of this formula, so none was compared.", "The gap of a halide in r²SCAN+rVV10 is typically 25 to 35% too narrow, by our tests."], "caution": "Some of these results are doubtful; see the notes after them.", "values": {"formation_energy_eV_per_atom": -1.402, "energy_above_hull_meV_per_atom": 8, "cohesive_energy_eV_per_atom": 3.31, "band_gap_eV": 2.63, "gap_is_direct": false, "least_direct_gap_eV": 2.7, "density_g_per_cm3": 2.41, "volume_Å3_per_atom": 23.95, "magnetic_order": "none", "dimensions_of_bonding": 2, "is_polar": false, "nearest_neighbours_Å": {"H–Cl": 1.3, "Nb–Cl": 2.35, "K–Cl": 3.2}, "neighbours": {"K": "8 Cl at 3.20 to 3.33 Å [KCl₈ cube]", "Nb": "6 Cl (4 at 2.35 and 2 at 2.39 Å) [NbCl₆ octahedron]", "H": "1 Cl at 1.30 Å, facing 1 Cl at 2.24 Å (Cl–H···Cl 175°)", "Cl1": "1 H at 1.30 Å and 1 K at 3.23 Å", "Cl2 and Cl3": "1 Nb at 2.35 Å and 1 K at 3.20 to 3.24 Å", "Cl4": "1 H at 2.24 Å (bonded to another atom), 1 Nb at 2.39 Å and 1 K at 3.33 Å"}, "lowest_mixture_of_other_formulas": [{"formula": "KNbCl6", "space_group": "C2/c", "share_of_atoms": 0.667, "formation_energy_eV_per_atom": -1.798, "structure_is_by_analogy": true}, {"formula": "HCl", "space_group": "Cmc2_1", "share_of_atoms": 0.333, "formation_energy_eV_per_atom": -0.632, "structure_is_from": "the Materials Project"}], "energy_above_that_mixture_meV_per_atom": 8}, "structure": {"cell": {"a": 6.384, "b": 6.96, "c": 6.593, "alpha": 91.58, "beta": 94.8, "gamma": 99.74}, "sites": [["K", "1a", 0, 0, 0], ["Nb", "1e", 0.5, 0.5, 0], ["H", "2i", 0.3633, 0.8156, 0.6257], ["Cl", "2i", 0.1912, 0.8892, 0.5829], ["Cl", "2i", 0.1689, 0.4145, 0.8066], ["Cl", "2i", 0.3958, 0.7866, 0.1242], ["Cl", "2i", 0.3566, 0.3266, 0.2798]], "relaxed_in": "r²SCAN+rVV10", "before_relaxation": {"source": "a calculated one from the Alexandria database", "space_group": "P-1", "cell": {"a": 6.864, "b": 7.263, "c": 7.462, "alpha": 91.71, "beta": 94.06, "gamma": 99.84}, "sites": [["K", "1a", 0, 0, 0], ["Nb", "1e", 0.5, 0.5, 0], ["H", "2i", 0.3383, 0.8204, 0.6734], ["Cl", "2i", 0.1735, 0.8767, 0.6197], ["Cl", "2i", 0.2058, 0.3903, 0.8146], ["Cl", "2i", 0.3449, 0.7318, 0.1351], ["Cl", "2i", 0.386, 0.2853, 0.2265]]}}, "notes_on_the_results": {"notes": ["DFT reaches this structure both by itself and after a learned potential has taken the relaxation's first steps. No distortion of lower symmetry was looked for, except any that an order of spins or orbitals brings, so the crystal may be unstable against one.", "The crystal's relaxation moved far from the starting structure.", "The strongest bonds, judged by their lengths, form layers, and the shortest contact between those is Cl–Cl at 3.23 Å.", "No moments survive from a start with parallel spins.", "The band gap is indirect, from a point near k = (0.23, −0.28, 0.16) to the zone-boundary point k = (0, 0, 0.5). The least direct gap lies at the zone-boundary point k = (0.5, −0.5, 0). Here k is in the reciprocal axes of the conventional cell."]}, "run_times": {"relaxation_and_ground_state": ["The learned potential PET-MAD, first guess at the structure, which DFT may not use (12 atoms): 13 s on 4 vCPUs (AMD EPYC).", "r²SCAN+rVV10 single point, 2 runs (12 atoms, 36 k-points, spin-polarised): 7 s each on 16 vCPUs (AMD EPYC).", "r²SCAN+rVV10 relaxation, 4 runs (12 atoms): from 9 s to 10 s (both of those: 3×3×3 k-mesh, 6 steps) on 16 vCPUs (AMD EPYC), summing to 38 s.", "r²SCAN+rVV10 single point with band energies, 3 runs (12 atoms, 36 k-points): from 7 s (bands at 30 k-points) to 11 s (bands at 151 k-points) on 16 vCPUs (AMD EPYC), summing to 28 s.", "Together these used 22 vCPU-minutes."]}}